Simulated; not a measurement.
{"material": "P4/nmm CuMnAs(110) on I4/mmm WSi₂(101)", "family": "joints between two conductors", "design": {"substrate": "WSi2", "film": "CuMnAs", "fit": 1}, "method": "One abrupt interface between two stoichiometric slabs in vacuum, at 0 K, with the film strained to the substrate. Indices are on the axes of each space group's standard setting. Each crystal was relaxed beforehand in r²SCAN+rVV10 in VASP. The learned potential PET-MAD ranked its faces and endings, and with D3 chose the arrangement, and but for magnetic metals and some other magnets set the film's thinning and inner displacements and each slab's far face, which DFT holds as they are. r²SCAN+rVV10 in our DFT code (PAW, 480 eV, dipole correction) relaxed up to 6 Å on each side of the interface, and the same atoms of each slab alone, for up to three pairs of endings. The values are those of the pair with the highest work of separation less the cost of its two cuts, which is the potential's less what the bare slabs gain in DFT.", "check_against_measurements": {"summary": "The works were compared with published values for 30 pairs. The 6 pairs of solid elements, whose values rest on estimated surface energies, were 0.27 J/m² off (root mean square), but the 24 of a metal on a carbide, nitride or boride, mostly measured as liquid drops and then raised by 28% (the median by which the solid metals' calculated surface energies exceed their liquids' measured surface tensions), were 1.3 J/m² too high on average, and their differences hardly beat predicting none (1.15 against 1.26 J/m²). The work functions of 41 faces, nearly all of elements, were 0.31 eV off, and 0.11 eV too low on average. Works between other compounds, and the distance, are unchecked. About a fifth of the library was added after this comparison: most of its magnets, ordered alloys and semimetals, every crystal of over 24 atoms, and those with Pr, Nd or a noble gas.", "properties": {"work of separation": {"bar": "missed, with an error in a change of 1.18 J/m², against a bar of 0.45 and 1.44 for predicting no change", "least_change_taken_as_resolved": "1.45 J/m²"}, "contact potential": {"bar": "missed, with an error in a change of 0.41 eV, against a bar of 0.30 and 0.82 for predicting no change", "least_change_taken_as_resolved": "0.45 eV"}}}, "warnings": ["r²SCAN often makes a magnetic metal's moments too large, as it may CuMnAs's.", "Nothing tests how far the two crystals would react in time, or whether this interface could be grown. Other faces, endings or oxygen contents can give very different values."], "substrate": {"formula": "WSi2", "space_group": "I4/mmm", "lattice_lengths_A": [3.204, 3.204, 7.795], "face": "(101)", "cells_in_the_ending": 1, "outer_planes_before_relaxing": "Si, W at 1.0 Å, Si at 2.0 Å, Si at 3.0 Å", "on_the_relaxed_bare_face": "each element's outermost atom lies at a depth of 0.0 Å for Si and 1.0 Å for W", "bare_work_function_eV": 5.18}, "film": {"formula": "CuMnAs", "space_group": "P4/nmm", "lattice_lengths_A": [3.777, 3.777, 6.269], "face": "(110)", "cells_in_the_ending": 1, "outer_planes_before_relaxing": "Cu₂, Mn₂As₂ at 1.3 Å, Cu₂ at 2.7 Å", "on_the_relaxed_bare_face": "each element's outermost atom lies at a depth of 0.0 Å for Cu, 0.9 Å for As and 1.1 Å for Mn", "space_group_note": "The group is that without the spins. The cell was relaxed in a magnetic order of lower symmetry.", "note": "The lattice lengths are the unstrained crystal's, and the bare levels the strained film's.", "bare_work_function_eV": 4.14}, "fit": "2 cells of CuMnAs(110) on 5 of WSi₂(101), with [001] along [1-3-1], in 67.5 Å² and 120 atoms; the film is strained by +4.2% and −3.3% in the plane and −0.5% along its normal", "values": {"work_of_separation_J_per_m2": 2.28, "shortest_distance_across_A": 2.19, "contact_potential_eV": -1.03}, "standard_errors": {}, "definitions": {"work_of_separation_J_per_m2": "The energy to part the interface into two relaxed slabs, with the film still strained.", "shortest_distance_across_A": "The shortest distance between an atom of the substrate and one of the film.", "contact_potential_eV": "The film's work function less the substrate's, on the bare faces that join."}, "search": ["the learned potential PET-MAD, with D3's dispersion, relaxed 32 placings of 2 pairs of endings, and has a work of separation of 2.88 J/m² for this one", "WSi₂ ends, before relaxing and in one cell of its face, in Si, W at 1.0 Å, Si at 2.0 Å, Si at 3.0 Å", "CuMnAs ends, before relaxing and in one cell of its face, in Cu₂, Mn₂As₂ at 1.3 Å, Cu₂ at 2.7 Å", "the potential has no spin, and was given Ti in place of Mn", "in the search, magnetic CuMnAs kept its bulk's structure throughout"], "other_endings": ["in the same DFT with CuMnAs ending in Mn₂As₂, Cu₂ at 1.3 Å, Mn₂As₂ at 2.7 Å, which ranks 0.87 J/m² behind: contact potential −0.65 eV and work of separation 1.54 J/m², with a bare work function of 4.52 eV for CuMnAs and As–Si nearest across (its joined cell's furthest atom, of As, moved 0.28 Å)"], "bonding": "shortest distance across 2.19 Å (Cu–Si, the film's atom first); contacts within 1.17 times their covalent radii and 0.7 Å of both atoms' shortest: Cu–Si 8.9 per nm² at 2.19–2.54 Å, Mn–Si 5.9 per nm² at 2.54–2.90 Å, Cu–W 5.9 per nm² at 2.77–2.92 Å, Mn–W 1.5 per nm² at 2.83 Å", "magnetism": ["bulk CuMnAs is antiferromagnetic, with 4.0 µB on Mn, which came lowest from 8 collinear starts in VASP's r²SCAN before it was relaxed, by 18 meV for each magnetic atom; longer and non-collinear orders weren't tried, and the real crystal's may differ", "in our DFT code's spheres, which differ from VASP's, its magnetic atoms nearest the interface have 3.9 to 4.1 µB on Mn, against 4.0 µB on Mn at the bare face; inside the slab they have 3.9 to 4.0 µB on Mn", "CuMnAs's cells are counted as magnetic ones, and its slab's moments needn't cancel", "with spins started as in the bulk, the joined cell has 0.0 µB, and its parts 0.0"], "moments_of_the_structures_atoms_bohr_magnetons": [-0.0, 0.0, -0.0, -0.0, -0.0, -0.0, -0.0, -0.0, -0.01, 0.0, 0.03, -0.07, 0.0, -0.0, -0.0, 0.0, 0.0, -0.0, -0.0, 0.01, 0.0, -0.01, 0.01, -0.04, -0.0, 0.0, -0.0, 0.0, 0.0, -0.0, -0.0, 0.01, -0.0, 0.0, 0.05, 0.01, -0.0, 0.0, -0.0, -0.0, 0.0, -0.0, -0.0, -0.0, -0.0, -0.0, 0.01, -0.01, -0.0, -0.0, -0.0, -0.0, 0.0, -0.0, -0.0, 0.01, -0.0, -0.0, -0.01, 0.0, 4.14, -4.14, 0.04, -0.04, -0.0, -0.0, 3.92, -3.92, 0.02, -0.02, 0.0, 0.0, 3.94, -3.9, 0.02, -0.01, 0.0, 0.01, 3.9, -3.9, 0.03, -0.01, 0.01, 0.01, 3.98, -3.93, 0.03, -0.01, 0.01, 0.02, 4.13, -4.14, 0.04, -0.04, -0.0, -0.0, 3.92, -3.92, 0.02, -0.02, 0.0, 0.0, 3.93, -3.95, 0.02, -0.01, 0.0, -0.0, 3.94, -3.87, 0.01, -0.02, -0.0, 0.0, 3.86, -4.1, 0.02, -0.03, -0.0, -0.0], "structure": {"cell_A": [[4.805, 4.214, 0.0], [-6.407, 8.428, 0.0], [0.0, 0.0, 38.4]], "symbols": "Si W Si Si W Si Si W Si Si W Si Si W Si Si W Si Si W Si Si W Si Si W Si Si W Si Si W Si Si W Si Si W Si Si W Si Si W Si Si W Si Si W Si Si W Si Si W Si Si W Si Mn Mn As As Cu Cu Mn Mn As As Cu Cu Mn Mn As As Cu Cu Mn Mn As As Cu Cu Mn Mn As As Cu Cu Mn Mn As As Cu Cu Mn Mn As As Cu Cu Mn Mn As As Cu Cu Mn Mn As As Cu Cu Mn Mn As As Cu Cu", "substrate_atoms": 60, "positions_from_the_learned_potential_A": [[-1.6, 11.48, 7.17], [-1.6, 9.04, 8.12], [-4.8, 6.61, 9.01], [-1.6, 12.64, 10.01], [-1.6, 10.22, 11.04], [-4.8, 7.8, 12.0], [0.0, 9.62, 12.99], [-1.6, 11.42, 13.97], [-1.6, 8.99, 14.98], [-4.83, 6.6, 16.01], [-3.22, 8.41, 16.89], [-1.62, 10.13, 17.98], [0.0, 7.27, 7.17], [0.0, 4.83, 8.12], [1.6, 6.61, 9.01], [0.0, 8.42, 10.01], [0.0, 6.01, 11.04], [1.6, 7.8, 12.0], [1.6, 5.41, 12.98], [-0.0, 7.21, 13.96], [0.01, 4.81, 14.96], [1.62, 6.62, 15.97], [-1.56, 4.16, 16.85], [0.14, 5.98, 17.91], [-3.2, 7.27, 7.17], [-3.2, 4.83, 8.12], [-1.6, 6.61, 9.01], [-3.2, 8.42, 10.01], [-3.2, 6.01, 11.04], [-1.6, 7.8, 12.0], [-1.61, 5.41, 12.99], [-3.21, 7.21, 13.98], [-3.22, 4.79, 14.98], [-1.62, 6.59, 16.01], [-0.02, 8.38, 16.86], [-3.27, 5.75, 17.8], [1.61, 3.05, 7.17], [-4.8, 9.04, 8.12], [-3.2, 10.83, 9.01], [1.6, 4.21, 10.01], [1.6, 1.79, 11.04], [3.2, 3.59, 12.0], [-3.2, 9.62, 12.99], [1.61, 2.99, 13.95], [-4.8, 9.0, 14.96], [-3.08, 10.84, 15.94], [-6.4, 8.42, 16.89], [1.58, 1.87, 17.4], [-1.6, 3.05, 7.17], [3.21, 4.83, 8.12], [0.0, 2.4, 9.01], [-1.6, 4.21, 10.01], [3.2, 6.01, 11.04], [0.0, 3.59, 12.0], [0.0, 1.19, 12.98], [-1.61, 2.99, 13.94], [3.2, 4.79, 14.96], [-0.09, 2.4, 15.86], [1.59, 4.23, 16.85], [3.22, 5.94, 17.91], [-2.32, 9.78, 31.23], [0.82, 9.02, 31.23], [-5.22, 7.24, 31.23], [-1.08, 7.35, 31.23], [-3.15, 7.29, 29.9], [-1.55, 5.19, 29.9], [-0.72, 7.67, 28.57], [2.42, 6.92, 28.57], [-3.62, 5.13, 28.57], [0.52, 5.25, 28.57], [-1.55, 5.19, 27.24], [-3.15, 7.29, 27.24], [0.88, 5.57, 25.91], [0.82, 9.02, 25.91], [-2.02, 3.02, 25.91], [-1.08, 7.35, 25.91], [-3.15, 7.29, 24.58], [-1.55, 5.19, 24.58], [-0.72, 7.67, 23.26], [2.42, 6.92, 23.26], [-3.62, 5.13, 23.26], [0.52, 5.25, 23.26], [-1.55, 5.19, 21.93], [-3.15, 7.29, 21.93], [0.88, 5.57, 20.6], [0.82, 9.02, 20.6], [-2.02, 3.02, 20.6], [-1.08, 7.35, 20.6], [-3.15, 7.29, 19.27], [-1.55, 5.19, 19.27], [0.88, 5.57, 31.23], [4.02, 4.81, 31.23], [-2.02, 3.02, 31.23], [2.12, 3.14, 31.23], [0.05, 3.08, 29.9], [-4.76, 9.4, 29.9], [2.48, 3.46, 28.57], [-0.78, 11.13, 28.57], [-0.42, 0.91, 28.57], [-2.69, 9.46, 28.57], [-4.76, 9.4, 27.24], [0.05, 3.08, 27.24], [-2.32, 9.78, 25.91], [4.02, 4.81, 25.91], [-5.22, 7.24, 25.91], [2.12, 3.14, 25.91], [0.05, 3.08, 24.58], [-4.76, 9.4, 24.58], [2.48, 3.46, 23.26], [-0.78, 11.13, 23.26], [-0.42, 0.91, 23.26], [-2.69, 9.46, 23.26], [-4.76, 9.4, 21.93], [0.05, 3.08, 21.93], [-2.32, 9.78, 20.6], [4.02, 4.81, 20.6], [-5.22, 7.24, 20.6], [2.12, 3.14, 20.6], [0.05, 3.08, 19.27], [-4.76, 9.4, 19.27]], "relaxed_positions_A": [[-1.6, 11.48, 7.17], [-1.6, 9.04, 8.12], [-4.8, 6.61, 9.01], [-1.6, 12.64, 10.01], [-1.6, 10.22, 11.04], [-4.8, 7.8, 12.0], [0.01, 9.63, 13.0], [-1.59, 11.43, 13.98], [-1.6, 9.03, 15.0], [-4.8, 6.63, 16.0], [-3.2, 8.41, 16.94], [-1.58, 10.15, 17.89], [0.0, 7.27, 7.17], [0.0, 4.83, 8.12], [1.6, 6.61, 9.01], [0.0, 8.42, 10.01], [0.0, 6.01, 11.04], [1.6, 7.8, 12.0], [1.6, 5.41, 12.99], [0.01, 7.22, 13.97], [0.01, 4.82, 14.99], [1.62, 6.64, 15.99], [-1.54, 4.18, 16.9], [0.07, 5.99, 17.91], [-3.2, 7.27, 7.17], [-3.2, 4.83, 8.12], [-1.6, 6.61, 9.01], [-3.2, 8.42, 10.01], [-3.2, 6.01, 11.04], [-1.6, 7.8, 12.0], [-1.6, 5.41, 12.99], [-3.19, 7.22, 13.98], [-3.2, 4.81, 14.98], [-1.58, 6.63, 16.0], [0.02, 8.42, 16.88], [-3.18, 5.92, 17.77], [1.61, 3.05, 7.17], [-4.8, 9.04, 8.12], [-3.2, 10.83, 9.01], [1.6, 4.21, 10.01], [1.6, 1.79, 11.04], [3.2, 3.59, 12.0], [-3.2, 9.63, 12.99], [1.62, 3.01, 13.98], [-4.79, 9.02, 14.99], [-3.14, 10.85, 15.99], [-6.4, 8.41, 16.91], [1.6, 1.84, 17.65], [-1.6, 3.05, 7.17], [3.21, 4.83, 8.12], [0.0, 2.4, 9.01], [-1.6, 4.21, 10.01], [3.2, 6.01, 11.04], [0.0, 3.59, 12.0], [0.01, 1.19, 12.99], [-1.6, 3.01, 13.97], [3.22, 4.81, 14.98], [-0.01, 2.4, 15.91], [1.59, 4.21, 16.9], [3.25, 5.95, 17.81], [-2.34, 9.74, 31.24], [0.8, 8.98, 31.24], [-5.24, 7.19, 31.24], [-1.1, 7.31, 31.24], [-3.17, 7.25, 29.91], [-1.57, 5.15, 29.91], [-0.74, 7.63, 28.58], [2.4, 6.87, 28.58], [-3.64, 5.09, 28.58], [0.5, 5.2, 28.58], [-1.57, 5.15, 27.25], [-3.17, 7.25, 27.25], [0.86, 5.52, 25.93], [0.8, 8.98, 25.93], [-2.04, 2.98, 25.93], [-1.1, 7.31, 25.93], [-3.17, 7.25, 24.6], [-1.57, 5.15, 24.6], [-0.71, 7.61, 23.32], [2.38, 6.91, 23.25], [-3.67, 5.09, 23.33], [0.54, 5.18, 23.27], [-1.6, 5.11, 22.01], [-3.22, 7.26, 22.1], [0.88, 5.52, 20.46], [0.54, 8.78, 19.63], [-2.1, 3.06, 20.62], [-1.1, 7.28, 20.8], [-3.15, 7.24, 19.59], [-1.6, 5.19, 19.48], [0.86, 5.52, 31.24], [4.01, 4.77, 31.24], [-2.04, 2.98, 31.24], [2.1, 3.1, 31.24], [0.03, 3.04, 29.91], [-4.77, 9.36, 29.91], [2.47, 3.42, 28.58], [-0.8, 11.09, 28.58], [-0.44, 0.87, 28.58], [-2.7, 9.42, 28.58], [-4.77, 9.36, 27.25], [0.03, 3.04, 27.25], [-2.34, 9.74, 25.93], [4.01, 4.77, 25.93], [-5.24, 7.19, 25.93], [2.1, 3.1, 25.93], [0.03, 3.04, 24.6], [-4.77, 9.36, 24.6], [2.47, 3.39, 23.23], [-0.84, 11.1, 23.3], [-0.46, 0.88, 23.23], [-2.7, 9.42, 23.27], [-4.78, 9.41, 21.91], [0.01, 3.04, 21.91], [-2.41, 9.69, 20.25], [3.94, 4.76, 20.37], [-5.32, 7.04, 20.76], [2.05, 3.05, 20.54], [0.01, 3.17, 19.11], [-4.88, 8.92, 19.37]], "largest_force_eV_per_A": 0.076}, "run_times": ["structure search with the learned potential PET-MAD and D3 (120 atoms): 161 s on 16 vCPUs (AMD EPYC).", "r²SCAN+rVV10 relaxation of a slab in our DFT code, 5 runs (60 to 120 atoms): 102 to 1,744 s each on 16 vCPUs (AMD EPYC, Intel Xeon).", "r²SCAN+rVV10 single point of a slab in our DFT code, 2 runs (120 atoms): 381 to 593 s each on 60 vCPUs (AMD EPYC, Intel Xeon).", "r²SCAN+rVV10 single point of a slab in our DFT code, 3 runs (60 atoms): 77 to 355 s each on 16 vCPUs (Intel Xeon)."]}